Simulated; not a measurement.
{"formula": "Sc5Ge2As", "space_group": "I4/mcm", "property": "relaxed structure and formation energy", "method": {"name": "r²SCAN", "program": "dft", "known_error": "On alloys and other crystals with few anions or none in our tests, it missed measured formation enthalpies by 0.05 eV per atom and volumes by 1.5% on average. Its competing phases and elements may have used any of our builds. Put on one zero, their energies agreed within 0.13 meV per atom in nine of ten, but about one magnetic run in fifty ended in another state."}, "notes": ["The hull is built from a list of measured and predicted phases of these elements, in the same method. Most of those were relaxed by a learned potential and then loosely by DFT, which in a few left the potential's cell as it was.", "In our tests the cohesive energies of 22 transition metals missed by 0.4 eV per atom on average, and a compound carries its elements' errors in proportion.", "The states at the Fermi level are averaged over about 0.1 eV.", "A label such as Sc1 counts that element's sites, in the structure's order.", "Our list of phases has no other structure of this formula, so none was compared.", "r²SCAN can give a metal moments that are too large, or that the real one lacks, and can choose the wrong order."], "structure": {"cell": {"a": 7.154, "c": 12.525}, "sites": [["Sc", "4c", 0, 0, 0], ["Sc", "16l", 0.1614, 0.6614, 0.1474], ["Ge", "8h", 0.3594, 0.8594, 0], ["As", "4a", 0, 0, 0.25]], "relaxed_in": "r²SCAN", "before_relaxation": {"source": "a guess, made by putting other elements into a known structure and scaling its cell", "space_group": "I4/mcm", "cell": {"a": 7.038, "c": 12.858}, "sites": [["Sc", "4c", 0, 0, 0], ["Sc", "16l", 0.1701, 0.6701, 0.137], ["Ge", "8h", 0.3803, 0.8803, 0], ["As", "4a", 0, 0, 0.25]]}}, "values": {"formation_energy_eV_per_atom": -0.925, "energy_above_hull_meV_per_atom": 102, "cohesive_energy_eV_per_atom": 4.77, "band_gap_eV": 0.0, "states_at_fermi_level_per_eV_per_atom": 0.74, "unenhanced_sommerfeld_coefficient_mJ_per_K2_per_mol_of_atoms": 1.74, "density_g_per_cm3": 4.61, "volume_Å3_per_atom": 20.03, "magnetic_order": "ferromagnetic", "kind_of_order_is_decided_in_this_method": true, "net_moment_μB_per_formula_unit": 2.18, "dimensions_of_bonding": 3, "is_polar": false, "nearest_neighbours_Å": {"Sc–Ge": 2.72, "Sc–As": 2.98}, "neighbours": {"Sc1": "4 Ge at 2.76 Å, 2 As at 3.13 Å and 8 Sc at 3.26 Å", "Sc2": "3 Ge (1 at 2.72 and 2 at 2.85 Å), 2 As at 2.98 Å and 6 Sc at 3.13 to 3.45 Å", "Ge": "8 Sc (2 at 2.72, 2 at 2.76 and 4 at 2.85 Å) and 1 Ge at 2.85 Å", "As": "10 Sc (8 at 2.98 and 2 at 3.13 Å)"}, "lowest_mixture_of_other_formulas": [{"formula": "Sc5Ge3", "space_group": "P6_3/mcm", "share_of_atoms": 0.667, "formation_energy_eV_per_atom": -0.919, "structure_is_from": "the Materials Project"}, {"formula": "Sc5As3", "space_group": "Pnma", "share_of_atoms": 0.333, "formation_energy_eV_per_atom": -1.244, "structure_is_from": "the Materials Project"}], "energy_above_that_mixture_meV_per_atom": 102}, "notes_on_the_results": {"notes": ["DFT reaches this structure both by itself and after a learned potential has taken the relaxation's first steps. No distortion of lower symmetry was looked for, except any that an order of spins or orbitals brings, so the crystal may be unstable against one.", "The formation energy is relative to hcp Sc (ferromagnetic in r²SCAN, unlike the real metal; the moments lower that metal by about 40 meV per Sc atom), diamond Ge and black As (not its usual form)."]}, "run_times": {"relaxation_and_ground_state": ["The learned potential PET-MAD, first guess at the structure, which DFT may not use (16 atoms): 14 s on 4 vCPUs (AMD EPYC).", "r²SCAN single point, 5 runs (16 atoms): from 18 s (128 k-points, light settings) to 34 s (32 k-points, spin-polarised) on 4 vCPUs (Intel Xeon), summing to 2.3 min.", "r²SCAN single point, 17 runs (spin-polarised): from 20 s (32 atoms, 64 k-points, light settings) to 88 s (32 atoms, 144 k-points) on 16 vCPUs, summing to 13 min.", "r²SCAN relaxation, 4 runs (spin-polarised): from 13 s (16 atoms, 75 k-points, 5 steps) to 71 s (32 atoms, 64 k-points, 5 steps) on 16 vCPUs (AMD EPYC), summing to 2.5 min.", "r²SCAN single point with band energies (16 atoms, 288 k-points, bands at 94 k-points, spin-polarised): 46 s on 16 vCPUs (AMD EPYC).", "Together these used 4.6 vCPU-hours."]}}